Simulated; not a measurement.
{"formula": "Sr2Ag3Al5", "space_group": "Ibam", "property": "relaxed structure and formation energy", "method": {"name": "r²SCAN", "program": "dft", "known_error": "On alloys and other crystals with few anions or none in our tests, it missed measured formation enthalpies by 0.05 eV per atom and volumes by 1.5% on average. Its competing phases and elements may have used any of our builds. Put on one zero, their energies agreed within 0.13 meV per atom in nine of ten, but about one magnetic run in fifty ended in another state."}, "notes": ["A learned potential took the relaxation's first steps, and DFT finished it. No distortion of lower symmetry was looked for, except any that an order of spins or orbitals brings, so the crystal may be unstable against one.", "The hull is built from a list of measured and predicted phases of these elements, in the same method. Most of those were relaxed by a learned potential and then loosely by DFT, which in a few left the potential's cell as it was.", "In our tests the cohesive energies of 22 transition metals missed by 0.4 eV per atom on average, and a compound carries its elements' errors in proportion.", "The states at the Fermi level are averaged over about 0.1 eV.", "A label such as Ag1 counts that element's sites, in the structure's order.", "The formation energy is relative to fcc Sr (ferromagnetic in r²SCAN, unlike the real metal; the moments lower that metal by about 8 meV per Sr atom), fcc Ag and fcc Al.", "Our list of phases has no other structure of this formula, so none was compared."], "values": {"formation_energy_eV_per_atom": -0.277, "energy_above_hull_meV_per_atom": 24, "cohesive_energy_eV_per_atom": 3.29, "band_gap_eV": 0.0, "states_at_fermi_level_per_eV_per_atom": 0.42, "unenhanced_sommerfeld_coefficient_mJ_per_K2_per_mol_of_atoms": 0.99, "density_g_per_cm3": 4.8, "volume_Å3_per_atom": 21.93, "magnetic_order": "none", "dimensions_of_bonding": 3, "is_polar": false, "nearest_neighbours_Å": {"Ag–Al": 2.65, "Sr–Ag": 3.36}, "neighbours": {"Sr": "6 Ag at 3.36 to 3.55 Å and 10 Al at 3.38 to 3.62 Å", "Ag1": "6 Al (4 at 2.65 and 2 at 3.23 Å), 2 Ag at 3.12 Å and 4 Sr at 3.55 Å [distorted cuboctahedron]", "Ag2": "5 Al (1 at 2.65, 2 at 2.66 and 2 at 2.67 Å) and 4 Sr (1 at 3.36, 1 at 3.38 and 2 at 3.39 Å)", "Al1": "4 Ag at 2.67 Å, 4 Al (2 at 3.01 and 2 at 3.12 Å) and 4 Sr at 3.62 Å [distorted cuboctahedron]", "Al2": "3 Ag (2 at 2.66 and 1 at 3.23 Å), 5 Al (2 at 2.68, 1 at 3.01 and 2 at 3.12 Å) and 4 Sr (2 at 3.55 and 2 at 3.58 Å) [distorted cuboctahedron]", "Al3": "3 Ag at 2.65 Å, 2 Al at 2.68 Å and 4 Sr (1 at 3.38, 2 at 3.40 and 1 at 3.44 Å)"}, "lowest_mixture_of_other_formulas": [{"formula": "SrAg2Al3", "space_group": "P6/mmm", "share_of_atoms": 0.84, "formation_energy_eV_per_atom": -0.302, "structure_is_from": "Alexandria"}, {"formula": "SrAl2", "space_group": "Imma", "share_of_atoms": 0.12, "formation_energy_eV_per_atom": -0.3, "structure_is_from": "the Materials Project"}, {"formula": "SrAg", "space_group": "Pnma", "share_of_atoms": 0.04, "formation_energy_eV_per_atom": -0.289, "structure_is_from": "the Materials Project"}], "energy_above_that_mixture_meV_per_atom": 24}, "structure": {"cell": {"a": 11.252, "b": 12.477, "c": 6.248}, "sites": [["Sr", "8j", 0.2463, 0.1269, 0], ["Ag", "4a", 0, 0, 0.25], ["Ag", "8j", 0.1378, 0.3791, 0], ["Al", "4b", 0.5, 0, 0.25], ["Al", "8g", 0, 0.2591, 0.25], ["Al", "8j", 0.127, 0.8729, 0]], "relaxed_in": "r²SCAN", "before_relaxation": {"source": "a calculated one from the Alexandria database", "space_group": "Ibam", "cell": {"a": 11.231, "b": 12.563, "c": 6.324}, "sites": [["Sr", "8j", 0.2464, 0.1271, 0], ["Ag", "4a", 0, 0, 0.25], ["Ag", "8j", 0.1383, 0.3798, 0], ["Al", "4b", 0.5, 0, 0.25], ["Al", "8g", 0, 0.2599, 0.25], ["Al", "8j", 0.1265, 0.8721, 0]]}}, "notes_on_the_results": {"notes": ["No lower state came from starting with parallel spins."]}, "run_times": {"relaxation_and_ground_state": ["The learned potential PET-MAD, first guess at the structure, which DFT may not use (20 atoms): 12 s on 4 vCPUs (AMD EPYC).", "r²SCAN single point, 2 runs (20 atoms): 18 s (24 k-points, spin-polarised) and 21 s (96 k-points, light settings) on 4 vCPUs (AMD EPYC).", "r²SCAN single point, 3 runs (20 atoms): from 14 s (96 k-points, spin-polarised, light settings) to 17 s (256 k-points) on 16 vCPUs (AMD EPYC), summing to 46 s.", "r²SCAN relaxation (20 atoms, 96 k-points, 6 steps): 17 s on 16 vCPUs (AMD EPYC).", "r²SCAN single point with band energies (20 atoms, 144 k-points, bands at 117 k-points): 22 s on 16 vCPUs (AMD EPYC).", "Together these used 26 vCPU-minutes."]}}